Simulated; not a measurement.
{"formula": "Cs2Pa2USe6", "space_group": "C2/m", "property": "orbital make-up of the electronic states", "method": {"name": "r²SCAN+rVV10, with Löwdin's projections of the states", "program": "our DFT code", "known_error": "In our tests on 61 crystals, our DFT code and VASP agreed within 0.05 eV on a centre and 1 point on a share nine times in ten, but another choice of orbitals often changes a share by 10 to 60% of itself, and typically moves a centre by 0.1 eV, or by 0.3 for an early metal's d and 0.7 for a metal's p."}, "notes": ["Our DFT code projects the states on free atoms' orbitals, made orthogonal by Löwdin's method, and our own script averages over energy, so counts and shares are approximate.", "A shell's centre is the mean energy of the middle 80% of its filled states, over all its element's atoms, and its marks are the means around their 10% and 90% points. Its count includes its share of the bonds, so a formally empty shell has one too.", "Energies are from the Fermi level, and states are counted down to −12 eV, or −17 for Cs 5p, Pa 6d, U 6d and Se 4p. A shell may have gaps between its marks, so its centre is a mean and needn't be a level. Weight in a distant band can pull a mark far out, and the centre too.", "In reality the 5f states of Pa and U are much changed by spin–orbit coupling and by correlation, which are left out, so their figures are only a rough guide.", "Densities of states are of both spins, and are converged to about 5%, except beside narrow peaks and in dips. Those at the Fermi level are averaged over about 0.1 eV, so beside a steep edge they take in its tail.", "The empty d shell of Cs isn't projected on, though those of Ca, Sr and Ba are. So the other atoms' figures take in part of that weight, and can read up to about a fifth higher than they would beside one of those three.", "The rest of the states lies in shells that aren't named, such as most elements' outer s, or in no orbital, as between the atoms. Most metals' empty p shells aren't projected on, so their neighbours' counts and shares take in part of that weight.", "The d shells of Pa and U are wide enough to take in part of the neighbours' states, so their weight in the filled states and at the Fermi level can be too high.", "These states are calculated without spin–orbit coupling, which would split Cs 5p and Se 4p.", "The remaining notes are on the crystal's structure and ground state.", "Few compounds of Pa have been made, so a missing competing phase is likelier than usual.", "A partly filled 5f shell has several states in r²SCAN, and a calculation can end in one that is up to 0.1 eV per atom above the lowest, with another gap and another ranking of the magnetic orders.", "The ground state's moments on protactinium and uranium are the spins alone, without the orbital moments that spin–orbit coupling brings. The real moments on protactinium and uranium, and their order, may be quite different, or they may vanish.", "r²SCAN puts the filled 5f levels of protactinium and uranium too high and the empty ones too low, which can close a gap, and then makes its magnetic order unreliable.", "r²SCAN+rVV10 can give a metal moments that are too large, or that the real one lacks, and can choose the wrong order."], "caution": "The crystal's structure or ground state is in some doubt; see the notes after the results.", "structure": {"cell": {"a": 7.32, "b": 12.63, "c": 8.873, "beta": 105.55}, "sites": [["Cs", "4g", 0, 0.1675, 0], ["Pa", "4h", 0, 0.3369, 0.5], ["U", "2c", 0, 0, 0.5], ["Se", "4i", 0.2728, 0, 0.3076], ["Se", "8j", 0.229, 0.1701, 0.6868]], "relaxed_in": "r²SCAN+rVV10", "starting_structure": "a calculated one from the Alexandria database"}, "values": {"filled_shells": {"Cs 5p": {"electrons_per_atom": 6.0, "centre_eV": -10.16, "lower_mark_eV": -10.5, "upper_mark_eV": -10.0}, "Pa 6d": {"electrons_per_atom": 2.4, "centre_eV": null, "lower_mark_eV": null, "upper_mark_eV": -2.0}, "Pa 5f": {"electrons_per_atom": 1.9, "centre_eV": -1.05, "lower_mark_eV": -3.4, "upper_mark_eV": -0.1}, "U 6d": {"electrons_per_atom": 2.0, "centre_eV": null, "lower_mark_eV": null, "upper_mark_eV": -2.6}, "U 5f": {"electrons_per_atom": 3.1, "centre_eV": -0.79, "lower_mark_eV": -2.6, "upper_mark_eV": -0.5}, "Se 4p": {"electrons_per_atom": 4.6, "centre_eV": -3.65, "lower_mark_eV": -4.7, "upper_mark_eV": -2.8}}, "states_at_the_fermi_level_per_eV_per_atom": 0.27, "mean_states_per_eV_per_atom_in_ranges_from_the_fermi_level": {"−1.5 to 0 eV": 0.36, "−0.3 to 0 eV": 0.6, "0 to 0.3 eV": 0.36, "0 to 1.5 eV": 1.51}, "shares_at_the_fermi_level_percent": {"Pa 5f": 57, "Pa 6d": 22, "U 6d": 6, "Se 4p": 5, "U 5f": 4, "the rest": 5}, "states_at_the_fermi_level_per_eV_per_atom_of_its_element": {"Pa 6d": 0.33, "Pa 5f": 0.85, "U 6d": 0.17, "U 5f": 0.12, "Se 4p": 0.025}}, "ground_state": {"method": "r²SCAN+rVV10", "program": "our DFT code", "energy_above_hull_meV_per_atom": 28, "magnetic_order": "ferromagnetic", "kind_of_order_is_decided_in_this_method": false}, "notes_on_the_results": {"notes": ["Part of Pa 6d lies far down, among the s bands, which pull its lower mark down to −13.5 eV, and can pull its centre too, which comes out at −4.95 eV, so neither is given as a value.", "Part of U 6d lies far down, among the s bands, which pull its lower mark down to −13.6 eV, and can pull its centre too, which comes out at −4.92 eV, so neither is given as a value.", "Within 1.5 eV of the Fermi level the density of states, per eV and atom and averaged over about 0.1 eV, is highest (3.26) at +1.40 eV. Unaveraged, it is under 0.002, as in a gap or a very light band, from about −2.56 to −0.81 eV.", "The remaining notes are on the crystal's structure and ground state.", "The magnetic order is undecided, since the lowest states are too close to rank with confidence.", "Spin–orbit coupling takes the ground state's density of states at the Fermi level from 0.27 to 0.36 per eV per atom."]}, "run_times": {"this_property": ["Our DFT code, r²SCAN+rVV10 single point with density of states (11 atoms, 144 k-points, 968-point k-mesh for the density of states, spin-polarised): 4.1 min on 16 vCPUs (Intel Xeon)."]}}